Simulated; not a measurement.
{"formula": "Y3WO7", "space_group": "C222_1", "property": "lattice thermal conductivity", "of": {"temperature_K": 300}, "method": {"name": "harmonic phonons by finite displacements in r²SCAN+U", "program": "Our DFT code for the forces and phonopy 4.13 for the interpolation, with our own scripts for the force constants and sums", "known_error": "In our tests of r²SCAN, 11 of 136 crystals with a measured structure had an imaginary mode, and in 7 crystals whose lowest mode was at 20i to 73i cm⁻¹, VASP's lay within 9 cm⁻¹ of it."}, "notes": ["Wavevectors q are in the reciprocal axes of the conventional cell.", "The values leave out spin–orbit coupling.", "The remaining notes are on the crystal's structure and ground state.", "The gap in r²SCAN+U may be too narrow, but a U on Mo or W can also open a gap in a crystal that is really a metal.", "The magnetic orders were compared without spin–orbit coupling, which is strong on W, and can change which is lowest.", "r²SCAN+U can choose the wrong magnetic order, or give one to a crystal that really has none.", "A U can give moments to a compound with one d electron that really has none, as it does the metal SrVO₃, and VO₂, whose ions really pair."], "caution": "The crystal's structure or ground state is in some doubt; see the notes after the results.", "values": {"conductivity_W_per_m_K": null}, "structure": {"cell": {"a": 7.409, "b": 10.46, "c": 7.416}, "sites": [["Y", "4a", 0.0027, 0, 0], ["Y", "8c", 0.2332, 0.2659, 0.7504], ["W", "4a", 0.5001, 0, 0], ["O", "4b", 0, 0.1312, 0.25], ["O", "4b", 0, 0.5736, 0.25], ["O", "4b", 0, 0.864, 0.25], ["O", "8c", 0.1972, 0.3771, 0.029], ["O", "8c", 0.1988, 0.3775, 0.4718]], "relaxed_in": "r²SCAN+U (U = 3 eV on W)", "starting_structure": "a calculated one from the Alexandria database"}, "ground_state": {"method": "r²SCAN+U", "program": "our DFT code", "energy_above_hull_meV_per_atom": 15, "magnetic_order": "ferromagnetic", "kind_of_order_is_decided_in_this_method": false}, "notes_on_the_results": {"notes": ["No conductivity was calculated, since the Boltzmann equation needs every phonon to be real.", "There are imaginary modes at 3 of the 6 wavevectors that were calculated. The lowest calculated mode is 93i cm⁻¹ at q = (1/2, 1/2, 0). It has 70% of its kinetic energy on O and 30% on Y. O moves furthest. So the crystal would distort at 0 K, unless zero-point motion prevents it. Heat can make such a structure stable, which harmonic phonons can't show.", "The remaining notes are on the crystal's structure and ground state.", "The crystal's structure is within 0.1 Å of space group Cmcm.", "The lowest calculated mixture of competing phases rests on the fitted energy of W, with which that metal's compounds are usually off by 0.1 eV for each of its atoms, and seldom by over 0.3. Alloys and other metal-rich compounds of W are left out in r²SCAN+U, and one of them might lower the mixture.", "The magnetic order is undecided, since the lowest states are too close to rank with confidence.", "The gap depends on the order: in r²SCAN+U and on the same k-points, another state, with opposed spins and no net moment, has a gap that is 0.16 eV wider."]}, "run_times": {"this_property": ["Our DFT code, r²SCAN+U single point, 158 runs (spin-polarised): from 39 s (22 atoms, 128 k-points) to 4.0 min (44 atoms, 64 k-points) on 16 vCPUs, summing to 5.0 h.", "Our DFT code, PBEsol+U single point, 4 runs (22 atoms, spin-polarised): from 12 s (16 k-points, light settings) to 29 s (36 k-points) on 4 vCPUs (AMD EPYC), summing to 79 s.", "Our DFT code, PBEsol+U search for the lowest filling of the orbitals, 2 runs (22 atoms, 8 k-points, spin-polarised, light settings): 13 to 76 s each on 4 vCPUs (AMD EPYC).", "Our DFT code, PBEsol+U relaxation, 2 runs (22 atoms, spin-polarised): 30 s (128 k-points, 2 steps) and 51 s (36 k-points, 13 steps) on 16 vCPUs (AMD EPYC).", "Our DFT code, PBEsol+U single point with band energies, 2 runs (22 atoms, 128 k-points, spin-polarised): 19 s (bands at 5 k-points) and 34 s (bands at 53 k-points) on 16 vCPUs (AMD EPYC).", "Our DFT code, PBEsol+U DFPT permittivity and Born charges with their ground state (22 atoms, 60 k-points, 160-point k-mesh for the field's response in a reduced basis, spin-polarised): 4.9 min on 16 vCPUs (AMD EPYC).", "phonopy, phonon spectrum and thermal properties from given force constants (22 atoms): 14 s on 4 vCPUs (Intel Xeon).", "phonopy, phonon density of states from given force constants (22 atoms): 4 s on 4 vCPUs (Intel Xeon).", "Together these used 82 vCPU-hours."]}}